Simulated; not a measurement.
{"material": "monolayer BiOBr on W(110)", "family": "contacts to monolayer semiconductors", "design": {"channel": "BiOBr", "contact": "W", "face": null}, "system": "monolayer BiOBr on W(110)", "channel": "BiOBr", "contact": "W", "contact_structure": "bcc", "contact_face": "(110)", "method": "One unstrained sheet on a slab of the contact, relaxed in r²SCAN+rVV10 by our DFT code, with 0.1 eV of Gaussian smearing, from a structure that the learned potential PET-MAD had chosen and relaxed. The Fermi level and the electrostatic potential are from r²SCAN+rVV10 single points in our DFT code. The work of separation is from r²SCAN+rVV10 single points on the whole and its two parts, in our DFT code. The free sheet's HSE06 band edges, from our DFT code, with spin–orbit shifts from HSE06 runs with and without the coupling in our DFT code, are placed by the electrostatic potential at the sheet's innermost atoms. The values are the cells' weighted mean. The check against measurements used spin–orbit shifts from r²SCAN+rVV10 in VASP, and wasn't repeated with the shifts that are used here.", "check_against_measurements": {"summary": "Against published spectra of 18 monolayers on clean conductors (such as those of Bruix et al.), hole barriers were 0.20 eV off (root mean square, and 0.64 at worst), and the change from one channel to another 0.13 eV off, while three monolayer transistors' electron barriers (Xing et al. and Liu et al.) were 0.16 to 0.63 eV under the calculated ones. The change from one contact to another is much less sure: in those spectra it was 0.23 eV off, no better than predicting no change (0.20), and in devices, mostly of thicker flakes that were calculated as one sheet, it was 0.34 eV off against 0.42, a gain that rests on one laboratory's series, with only 5 of 14 large calculated changes measured at half their size or more. One more measured contact gave no result, as its relaxation didn't settle. A later comparison, with one spectrum each of MoSSe, WSSe, PtTe₂, phosphorene, arsenene and PbI₂ (such as that of Sakano et al.), was worse: their hole barriers were 0.38 eV off (0.73 for phosphorene), and a change of channel 0.41 eV, against 0.73 for predicting none. Beyond those, only the dichalcogenides of Mo and W, PtSe₂, InSe and GaSe were compared. The other properties, the metallic compounds and most of the other contacts weren't.", "properties": {"electron barrier": {"bar": "missed, with an error of 0.23 eV in a change of contact in spectra, against 0.20 for predicting no change, though it met the bar in devices and, over all the spectra, for a change of channel", "least_change_taken_as_resolved": "0.45 eV"}, "hole barrier": {"bar": "missed, with an error of 0.23 eV in a change of contact in spectra, against 0.20 for predicting no change, though it met the bar in devices and, over all the spectra, for a change of channel", "least_change_taken_as_resolved": "0.45 eV"}}, "failed": {"a barrier's change between two contacts, against spectra": "an error in a change of 0.23 eV, against a bar of 0.40 and 0.20 for predicting no change, though it beat that against devices"}}, "limits": "This is an ideal, clean and static contact to an undoped sheet, unlike a metal that is evaporated straight onto one. The free sheet's edges are moved rigidly, which leaves out the contact's screening of the gap and the mixing of their states. Barriers read from transistors can be far lower. Only pure Fe, Co and Ni have spin, and no charge density wave is looked for, though a contact's free top layer can relax into one. The sheet can shift one thin slab's work function by up to about 0.3 eV.", "caution": "Some of these results are doubtful; see the notes after them.", "definitions": "The electron barrier is the sheet's conduction edge less the Fermi level, and the hole barrier the Fermi level less its valence edge. The spacing is between the two facing planes of atoms. The work of separation parts the two without letting either relax.", "free_sheet": {"structure": "matlockite type", "lattice_A": [3.898, 3.898], "ionisation_energy_eV": 7.879, "electron_affinity_eV": 4.886}, "values": {"electron_barrier_eV": -0.648, "hole_barrier_eV": 3.642, "work_function_of_slab_underside_eV": 4.906, "vacuum_level_change_on_adding_sheet_eV": -0.608, "rigid_work_of_separation_J_per_m2": 0.601, "spacing_between_outer_planes_A": 2.682}, "cells": [{"contact_thickness": "4 planes", "contact_strains": [0.0171, 0.0069], "area_A2": 151.98, "weight": 0.5, "values": {"electron_barrier_eV": -0.645, "hole_barrier_eV": 3.638, "work_function_of_slab_underside_eV": 4.943, "vacuum_level_change_on_adding_sheet_eV": -0.64, "rigid_work_of_separation_J_per_m2": 0.593, "spacing_between_outer_planes_A": 2.676}, "largest_force_eV_per_A": 0.017, "structure_from_learned_potential": {"cell_A": [[7.797, 0.0, 0.0], [0.0, 19.492, 0.0], [0.0, 0.0, 29.047]], "symbols": ["Bi", "Br", "Bi", "O", "O", "Br", "Bi", "Br", "Bi", "O", "O", "Br", "Bi", "Br", "Bi", "O", "O", "Br", "Bi", "Br", "Bi", "O", "O", "Br", "Bi", "Br", "Bi", "O", "O", "Br", "Bi", "Br", "Bi", "O", "O", "Br", "Bi", "Br", "Bi", "O", "O", "Br", "Bi", "Br", "Bi", "O", "O", "Br", "Bi", "Br", "Bi", "O", "O", "Br", "Bi", "Br", "Bi", "O", "O", "Br", "W", "W", "W", "W", "W", "W", "W", "W", "W", "W", "W", "W", "W", "W", "W", "W", "W", "W", "W", "W", "W", "W", "W", "W", "W", "W", "W", "W", "W", "W", "W", "W", "W", "W", "W", "W", "W", "W", "W", "W", "W", "W", "W", "W", "W", "W", "W", "W", "W", "W", "W", "W", "W", "W", "W", "W", "W", "W", "W", "W", "W", "W", "W", "W", "W", "W", "W", "W", "W", "W", "W", "W", "W", "W", "W", "W", "W", "W", "W", "W", "W", "W", "W", "W"], "positions_A": [[0.472, 2.319, 20.454], [2.424, 4.282, 22.039], [2.413, 4.271, 17.954], [0.486, 4.276, 19.172], [2.426, 2.327, 19.16], [0.412, 2.396, 16.305], [0.466, 6.239, 20.438], [2.417, 8.188, 22.022], [2.421, 8.167, 17.924], [0.48, 8.175, 19.141], [2.422, 6.227, 19.139], [0.446, 6.144, 16.273], [0.464, 10.127, 20.414], [2.416, 12.069, 22.012], [2.416, 12.078, 17.916], [0.474, 12.073, 19.132], [2.417, 10.125, 19.114], [0.376, 10.124, 16.217], [0.464, 14.025, 20.42], [2.419, 15.957, 22.027], [2.412, 15.985, 17.93], [0.484, 15.977, 19.149], [2.419, 14.024, 19.122], [0.424, 14.035, 16.295], [0.469, 17.926, 20.437], [2.425, 19.86, 22.042], [2.436, 19.878, 17.95], [0.486, 19.87, 19.169], [2.423, 17.922, 19.141], [0.43, 17.882, 16.203], [4.377, 2.334, 20.453], [6.324, 4.283, 22.042], [6.327, 4.272, 17.944], [4.362, 4.279, 19.175], [6.324, 2.324, 19.188], [4.469, 2.253, 16.293], [4.371, 6.227, 20.438], [6.319, 8.19, 22.023], [6.307, 8.171, 17.916], [4.353, 8.172, 19.141], [6.316, 6.23, 19.176], [4.422, 6.282, 16.14], [4.366, 10.133, 20.416], [6.316, 12.069, 22.015], [6.315, 12.078, 17.909], [4.354, 12.078, 19.135], [6.311, 10.124, 19.148], [4.385, 10.078, 16.244], [4.367, 14.026, 20.419], [6.32, 15.954, 22.028], [6.317, 15.984, 17.919], [4.357, 15.976, 19.146], [6.314, 14.026, 19.153], [4.444, 14.093, 16.152], [4.376, 17.917, 20.439], [6.323, 19.855, 22.047], [6.318, 19.876, 17.931], [4.364, 19.87, 19.168], [6.318, 17.92, 19.177], [4.384, 17.981, 16.223], [5.184, 1.863, 13.536], [2.592, 0.915, 13.445], [0.0, -0.016, 13.501], [5.203, 4.639, 13.485], [2.598, 3.714, 13.443], [0.004, 2.766, 13.553], [5.228, 7.422, 13.511], [2.61, 6.496, 13.482], [-0.004, 5.558, 13.538], [5.183, 10.222, 13.526], [2.608, 9.258, 13.464], [-0.021, 8.357, 13.497], [5.194, 12.991, 13.505], [2.593, 12.061, 13.44], [0.006, 11.125, 13.53], [5.228, 15.76, 13.49], [2.604, 14.848, 13.465], [0.01, 13.908, 13.551], [5.202, 18.574, 13.52], [2.617, 17.606, 13.481], [-0.024, 16.704, 13.523], [6.497, 0.928, 11.364], [3.898, 0.0, 11.364], [1.3, 18.564, 11.364], [6.497, 3.713, 11.364], [3.898, 2.785, 11.364], [1.3, 1.856, 11.364], [6.497, 6.497, 11.364], [3.898, 5.569, 11.364], [1.3, 4.641, 11.364], [6.497, 9.282, 11.364], [3.898, 8.354, 11.364], [1.3, 7.426, 11.364], [6.497, 12.067, 11.364], [3.898, 11.138, 11.364], [1.3, 10.21, 11.364], [6.497, 14.851, 11.364], [3.898, 13.923, 11.364], [1.3, 12.995, 11.364], [6.497, 17.636, 11.364], [3.898, 16.708, 11.364], [1.3, 15.78, 11.364], [0.0, 0.0, 9.133], [5.198, 18.564, 9.133], [2.599, 17.636, 9.133], [0.0, 2.785, 9.133], [5.198, 1.856, 9.133], [2.599, 0.928, 9.133], [0.0, 5.569, 9.133], [5.198, 4.641, 9.133], [2.599, 3.713, 9.133], [0.0, 8.354, 9.133], [5.198, 7.426, 9.133], [2.599, 6.497, 9.133], [0.0, 11.138, 9.133], [5.198, 10.21, 9.133], [2.599, 9.282, 9.133], [0.0, 13.923, 9.133], [5.198, 12.995, 9.133], [2.599, 12.067, 9.133], [0.0, 16.708, 9.133], [5.198, 15.78, 9.133], [2.599, 14.851, 9.133], [1.3, 18.564, 7.0], [6.497, 17.636, 7.0], [3.898, 16.708, 7.0], [1.3, 1.856, 7.0], [6.497, 0.928, 7.0], [3.898, 19.492, 7.0], [1.3, 4.641, 7.0], [6.497, 3.713, 7.0], [3.898, 2.785, 7.0], [1.3, 7.426, 7.0], [6.497, 6.497, 7.0], [3.898, 5.569, 7.0], [1.3, 10.21, 7.0], [6.497, 9.282, 7.0], [3.898, 8.354, 7.0], [1.3, 12.995, 7.0], [6.497, 12.067, 7.0], [3.898, 11.138, 7.0], [1.3, 15.78, 7.0], [6.497, 14.851, 7.0], [3.898, 13.923, 7.0]]}, "structure_after_dft": {"cell_A": [[7.797, 0.0, 0.0], [0.0, 19.492, 0.0], [0.0, 0.0, 29.047]], "symbols": ["Bi", "Br", "Bi", "O", "O", "Br", "Bi", "Br", "Bi", "O", "O", "Br", "Bi", "Br", "Bi", "O", "O", "Br", "Bi", "Br", "Bi", "O", "O", "Br", "Bi", "Br", "Bi", "O", "O", "Br", "Bi", "Br", "Bi", "O", "O", "Br", "Bi", "Br", "Bi", "O", "O", "Br", "Bi", "Br", "Bi", "O", "O", "Br", "Bi", "Br", "Bi", "O", "O", "Br", "Bi", "Br", "Bi", "O", "O", "Br", "W", "W", "W", "W", "W", "W", "W", "W", "W", "W", "W", "W", "W", "W", "W", "W", "W", "W", "W", "W", "W", "W", "W", "W", "W", "W", "W", "W", "W", "W", "W", "W", "W", "W", "W", "W", "W", "W", "W", "W", "W", "W", "W", "W", "W", "W", "W", "W", "W", "W", "W", "W", "W", "W", "W", "W", "W", "W", "W", "W", "W", "W", "W", "W", "W", "W", "W", "W", "W", "W", "W", "W", "W", "W", "W", "W", "W", "W", "W", "W", "W", "W", "W", "W"], "positions_A": [[0.48, 2.339, 20.387], [2.428, 4.297, 21.958], [2.41, 4.296, 17.894], [0.492, 4.295, 19.118], [2.432, 2.346, 19.09], [0.415, 2.397, 16.305], [0.47, 6.259, 20.376], [2.425, 8.199, 21.959], [2.438, 8.196, 17.89], [0.494, 8.201, 19.096], [2.43, 6.252, 19.081], [0.42, 6.172, 16.264], [0.477, 10.14, 20.382], [2.427, 12.09, 21.974], [2.429, 12.102, 17.905], [0.49, 12.097, 19.131], [2.433, 10.146, 19.091], [0.39, 10.205, 16.227], [0.477, 14.044, 20.406], [2.433, 16.0, 21.983], [2.42, 15.994, 17.915], [0.502, 15.995, 19.128], [2.429, 14.05, 19.11], [0.428, 14.037, 16.311], [0.474, 17.948, 20.396], [2.43, 19.895, 21.968], [2.448, 19.882, 17.901], [0.494, 19.882, 19.118], [2.436, 17.935, 19.104], [0.412, 17.857, 16.158], [4.379, 2.36, 20.39], [6.334, 4.302, 21.959], [6.335, 4.29, 17.881], [4.364, 4.301, 19.114], [6.328, 2.344, 19.141], [4.456, 2.266, 16.263], [4.384, 6.241, 20.378], [6.33, 8.192, 21.965], [6.31, 8.207, 17.876], [4.359, 8.197, 19.113], [6.323, 6.251, 19.133], [4.462, 6.35, 16.101], [4.377, 10.148, 20.394], [6.33, 12.089, 21.975], [6.328, 12.101, 17.904], [4.364, 12.102, 19.137], [6.322, 10.145, 19.144], [4.434, 10.145, 16.259], [4.382, 14.045, 20.401], [6.332, 15.992, 21.986], [6.329, 15.989, 17.893], [4.364, 15.99, 19.124], [6.331, 14.05, 19.16], [4.486, 14.055, 16.164], [4.388, 17.933, 20.403], [6.327, 19.897, 21.975], [6.313, 19.892, 17.899], [4.367, 19.888, 19.133], [6.327, 17.937, 19.158], [4.448, 17.995, 16.224], [5.156, 1.871, 13.584], [2.574, 0.92, 13.506], [0.003, -0.006, 13.548], [5.197, 4.644, 13.53], [2.613, 3.72, 13.504], [0.029, 2.777, 13.601], [5.222, 7.439, 13.569], [2.615, 6.493, 13.53], [-0.002, 5.557, 13.595], [5.167, 10.228, 13.587], [2.578, 9.268, 13.512], [-0.015, 8.35, 13.543], [5.168, 13.003, 13.56], [2.59, 12.066, 13.499], [0.025, 11.128, 13.582], [5.221, 15.785, 13.538], [2.621, 14.858, 13.512], [0.017, 13.913, 13.601], [5.193, 18.584, 13.579], [2.596, 17.628, 13.524], [-0.021, 16.704, 13.581], [6.497, 0.928, 11.411], [3.898, 0.0, 11.411], [1.3, 18.564, 11.411], [6.497, 3.713, 11.411], [3.898, 2.785, 11.411], [1.3, 1.856, 11.411], [6.497, 6.497, 11.411], [3.898, 5.569, 11.411], [1.3, 4.641, 11.411], [6.497, 9.282, 11.411], [3.898, 8.354, 11.411], [1.3, 7.426, 11.411], [6.497, 12.067, 11.411], [3.898, 11.138, 11.411], [1.3, 10.21, 11.411], [6.497, 14.851, 11.411], [3.898, 13.923, 11.411], [1.3, 12.995, 11.411], [6.497, 17.636, 11.411], [3.898, 16.708, 11.411], [1.3, 15.78, 11.411], [0.0, 0.0, 9.18], [5.198, 18.564, 9.18], [2.599, 17.636, 9.18], [0.0, 2.785, 9.18], [5.198, 1.856, 9.18], [2.599, 0.928, 9.18], [0.0, 5.569, 9.18], [5.198, 4.641, 9.18], [2.599, 3.713, 9.18], [0.0, 8.354, 9.18], [5.198, 7.426, 9.18], [2.599, 6.497, 9.18], [0.0, 11.138, 9.18], [5.198, 10.21, 9.18], [2.599, 9.282, 9.18], [0.0, 13.923, 9.18], [5.198, 12.995, 9.18], [2.599, 12.067, 9.18], [0.0, 16.708, 9.18], [5.198, 15.78, 9.18], [2.599, 14.851, 9.18], [1.3, 18.564, 7.044], [6.497, 17.636, 7.044], [3.898, 16.708, 7.044], [1.3, 1.856, 7.044], [6.497, 0.928, 7.044], [3.898, 19.492, 7.044], [1.3, 4.641, 7.044], [6.497, 3.713, 7.044], [3.898, 2.785, 7.044], [1.3, 7.426, 7.044], [6.497, 6.497, 7.044], [3.898, 5.569, 7.044], [1.3, 10.21, 7.044], [6.497, 9.282, 7.044], [3.898, 8.354, 7.044], [1.3, 12.995, 7.044], [6.497, 12.067, 7.044], [3.898, 11.138, 7.044], [1.3, 15.78, 7.044], [6.497, 14.851, 7.044], [3.898, 13.923, 7.044]]}}, {"contact_thickness": "5 planes", "contact_strains": [0.0171, 0.0069], "area_A2": 151.98, "weight": 0.5, "values": {"electron_barrier_eV": -0.652, "hole_barrier_eV": 3.645, "work_function_of_slab_underside_eV": 4.87, "vacuum_level_change_on_adding_sheet_eV": -0.576, "rigid_work_of_separation_J_per_m2": 0.608, "spacing_between_outer_planes_A": 2.689}, "largest_force_eV_per_A": 0.029, "structure_from_learned_potential": {"cell_A": [[7.797, 0.0, 0.0], [0.0, 19.492, 0.0], [0.0, 0.0, 31.279]], "symbols": ["Bi", "Br", "Bi", "O", "O", "Br", "Bi", "Br", "Bi", "O", "O", "Br", "Bi", "Br", "Bi", "O", "O", "Br", "Bi", "Br", "Bi", "O", "O", "Br", "Bi", "Br", "Bi", "O", "O", "Br", "Bi", "Br", "Bi", "O", "O", "Br", "Bi", "Br", "Bi", "O", "O", "Br", "Bi", "Br", "Bi", "O", "O", "Br", "Bi", "Br", "Bi", "O", "O", "Br", "Bi", "Br", "Bi", "O", "O", "Br", "W", "W", "W", "W", "W", "W", "W", "W", "W", "W", "W", "W", "W", "W", "W", "W", "W", "W", "W", "W", "W", "W", "W", "W", "W", "W", "W", "W", "W", "W", "W", "W", "W", "W", "W", "W", "W", "W", "W", "W", "W", "W", "W", "W", "W", "W", "W", "W", "W", "W", "W", "W", "W", "W", "W", "W", "W", "W", "W", "W", "W", "W", "W", "W", "W", "W", "W", "W", "W", "W", "W", "W", "W", "W", "W", "W", "W", "W", "W", "W", "W", "W", "W", "W", "W", "W", "W", "W", "W", "W", "W", "W", "W", "W", "W", "W", "W", "W", "W", "W", "W", "W", "W", "W", "W"], "positions_A": [[5.65, 12.491, 22.686], [7.602, 14.45, 24.272], [7.593, 14.439, 20.183], [5.666, 14.446, 21.402], [7.604, 12.497, 21.39], [5.594, 12.568, 18.535], [5.648, 16.408, 22.665], [7.601, 18.351, 24.252], [7.605, 18.336, 20.153], [5.664, 18.342, 21.367], [7.604, 16.395, 21.367], [5.63, 16.317, 18.506], [5.651, 20.294, 22.642], [7.604, 22.227, 24.239], [7.606, 22.248, 20.147], [5.661, 22.241, 21.362], [7.604, 20.292, 21.343], [5.572, 20.281, 18.445], [5.65, 24.19, 22.65], [7.603, 26.125, 24.256], [7.595, 26.154, 20.164], [5.668, 26.146, 21.384], [7.606, 24.192, 21.356], [5.612, 24.211, 18.529], [5.649, 28.096, 22.672], [7.604, 30.043, 24.275], [7.614, 30.048, 20.183], [5.666, 30.038, 21.403], [7.604, 28.093, 21.377], [5.617, 28.053, 18.446], [9.554, 12.506, 22.686], [11.502, 14.452, 24.273], [11.506, 14.441, 20.175], [9.542, 14.449, 21.404], [11.502, 12.494, 21.418], [9.651, 12.427, 18.522], [9.553, 16.397, 22.666], [11.503, 18.351, 24.254], [11.492, 18.339, 20.142], [9.538, 18.34, 21.367], [11.497, 16.401, 21.403], [9.608, 16.454, 18.359], [9.553, 20.297, 22.645], [11.502, 22.224, 24.242], [11.501, 22.245, 20.137], [9.543, 22.246, 21.366], [11.498, 20.29, 21.376], [9.565, 20.256, 18.47], [9.554, 24.193, 22.651], [11.504, 26.125, 24.259], [11.501, 26.154, 20.153], [9.541, 26.147, 21.382], [11.5, 24.194, 21.385], [9.634, 24.248, 18.408], [9.555, 28.086, 22.674], [11.504, 30.045, 24.279], [11.496, 30.046, 20.166], [9.542, 30.039, 21.4], [11.498, 28.09, 21.414], [9.564, 28.154, 18.454], [5.203, 1.842, 15.753], [2.585, 0.94, 15.751], [0.01, -0.025, 15.691], [5.206, 4.626, 15.779], [2.595, 3.709, 15.732], [-0.007, 2.779, 15.665], [5.175, 7.422, 15.751], [2.627, 6.478, 15.712], [0.004, 5.566, 15.688], [5.196, 10.194, 15.725], [2.604, 9.292, 15.745], [0.018, 8.323, 15.709], [5.201, 12.976, 15.78], [2.585, 12.073, 15.762], [-0.007, 11.124, 15.672], [5.196, 15.768, 15.766], [2.603, 14.848, 15.712], [-0.002, 13.924, 15.668], [5.174, 18.568, 15.725], [2.629, 17.631, 15.736], [0.01, 16.706, 15.707], [6.497, 0.928, 13.592], [3.898, 0.0, 13.592], [1.3, 18.564, 13.592], [6.497, 3.713, 13.592], [3.898, 2.785, 13.592], [1.3, 1.856, 13.592], [6.497, 6.497, 13.592], [3.898, 5.569, 13.592], [1.3, 4.641, 13.592], [6.497, 9.282, 13.592], [3.898, 8.354, 13.592], [1.3, 7.426, 13.592], [6.497, 12.067, 13.592], [3.898, 11.138, 13.592], [1.3, 10.21, 13.592], [6.497, 14.851, 13.592], [3.898, 13.923, 13.592], [1.3, 12.995, 13.592], [6.497, 17.636, 13.592], [3.898, 16.708, 13.592], [1.3, 15.78, 13.592], [0.0, 0.0, 11.357], [5.198, 18.564, 11.357], [2.599, 17.636, 11.357], [0.0, 2.785, 11.357], [5.198, 1.856, 11.357], [2.599, 0.928, 11.357], [0.0, 5.569, 11.357], [5.198, 4.641, 11.357], [2.599, 3.713, 11.357], [0.0, 8.354, 11.357], [5.198, 7.426, 11.357], [2.599, 6.497, 11.357], [0.0, 11.138, 11.357], [5.198, 10.21, 11.357], [2.599, 9.282, 11.357], [0.0, 13.923, 11.357], [5.198, 12.995, 11.357], [2.599, 12.067, 11.357], [0.0, 16.708, 11.357], [5.198, 15.78, 11.357], [2.599, 14.851, 11.357], [1.3, 18.564, 9.133], [6.497, 17.636, 9.133], [3.898, 16.708, 9.133], [1.3, 1.856, 9.133], [6.497, 0.928, 9.133], [3.898, 19.492, 9.133], [1.3, 4.641, 9.133], [6.497, 3.713, 9.133], [3.898, 2.785, 9.133], [1.3, 7.426, 9.133], [6.497, 6.497, 9.133], [3.898, 5.569, 9.133], [1.3, 10.21, 9.133], [6.497, 9.282, 9.133], [3.898, 8.354, 9.133], [1.3, 12.995, 9.133], [6.497, 12.067, 9.133], [3.898, 11.138, 9.133], [1.3, 15.78, 9.133], [6.497, 14.851, 9.133], [3.898, 13.923, 9.133], [2.599, 17.636, 7.0], [0.0, 16.708, 7.0], [5.198, 15.78, 7.0], [2.599, 0.928, 7.0], [0.0, 0.0, 7.0], [5.198, 18.564, 7.0], [2.599, 3.713, 7.0], [0.0, 2.785, 7.0], [5.198, 1.856, 7.0], [2.599, 6.497, 7.0], [0.0, 5.569, 7.0], [5.198, 4.641, 7.0], [2.599, 9.282, 7.0], [0.0, 8.354, 7.0], [5.198, 7.426, 7.0], [2.599, 12.067, 7.0], [0.0, 11.138, 7.0], [5.198, 10.21, 7.0], [2.599, 14.851, 7.0], [0.0, 13.923, 7.0], [5.198, 12.995, 7.0]]}, "structure_after_dft": {"cell_A": [[7.797, 0.0, 0.0], [0.0, 19.492, 0.0], [0.0, 0.0, 31.279]], "symbols": ["Bi", "Br", "Bi", "O", "O", "Br", "Bi", "Br", "Bi", "O", "O", "Br", "Bi", "Br", "Bi", "O", "O", "Br", "Bi", "Br", "Bi", "O", "O", "Br", "Bi", "Br", "Bi", "O", "O", "Br", "Bi", "Br", "Bi", "O", "O", "Br", "Bi", "Br", "Bi", "O", "O", "Br", "Bi", "Br", "Bi", "O", "O", "Br", "Bi", "Br", "Bi", "O", "O", "Br", "Bi", "Br", "Bi", "O", "O", "Br", "W", "W", "W", "W", "W", "W", "W", "W", "W", "W", "W", "W", "W", "W", "W", "W", "W", "W", "W", "W", "W", "W", "W", "W", "W", "W", "W", "W", "W", "W", "W", "W", "W", "W", "W", "W", "W", "W", "W", "W", "W", "W", "W", "W", "W", "W", "W", "W", "W", "W", "W", "W", "W", "W", "W", "W", "W", "W", "W", "W", "W", "W", "W", "W", "W", "W", "W", "W", "W", "W", "W", "W", "W", "W", "W", "W", "W", "W", "W", "W", "W", "W", "W", "W", "W", "W", "W", "W", "W", "W", "W", "W", "W", "W", "W", "W", "W", "W", "W", "W", "W", "W", "W", "W", "W"], "positions_A": [[5.665, 12.508, 22.621], [7.609, 14.465, 24.188], [7.596, 14.458, 20.122], [5.675, 14.459, 21.342], [7.618, 12.514, 21.328], [5.604, 12.564, 18.521], [5.652, 16.426, 22.597], [7.608, 18.368, 24.178], [7.62, 18.357, 20.108], [5.677, 18.364, 21.312], [7.613, 16.415, 21.305], [5.609, 16.334, 18.487], [5.66, 20.306, 22.592], [7.612, 22.262, 24.19], [7.615, 22.27, 20.115], [5.673, 22.262, 21.342], [7.617, 20.309, 21.304], [5.578, 20.36, 18.432], [5.661, 24.205, 22.623], [7.612, 26.165, 24.208], [7.605, 26.168, 20.145], [5.686, 26.164, 21.355], [7.614, 24.216, 21.328], [5.618, 24.215, 18.527], [5.659, 28.112, 22.63], [7.62, 30.062, 24.201], [7.635, 30.049, 20.141], [5.679, 30.05, 21.354], [7.623, 28.104, 21.343], [5.605, 28.026, 18.395], [9.566, 12.529, 22.624], [11.516, 14.473, 24.189], [11.52, 14.452, 20.108], [9.55, 14.466, 21.342], [11.514, 12.512, 21.371], [9.634, 12.432, 18.482], [9.569, 16.409, 22.6], [11.512, 18.355, 24.181], [11.494, 18.369, 20.086], [9.544, 18.358, 21.327], [11.508, 16.415, 21.351], [9.646, 16.51, 18.309], [9.561, 20.313, 22.604], [11.514, 22.246, 24.189], [11.511, 22.266, 20.115], [9.551, 22.265, 21.35], [11.505, 20.308, 21.354], [9.61, 20.311, 18.466], [9.567, 24.209, 22.618], [11.516, 26.15, 24.213], [11.516, 26.159, 20.116], [9.552, 26.16, 21.352], [11.517, 24.214, 21.374], [9.664, 24.208, 18.403], [9.577, 28.096, 22.637], [11.52, 30.065, 24.211], [11.499, 30.058, 20.132], [9.556, 30.056, 21.369], [11.513, 28.105, 21.386], [9.632, 28.17, 18.438], [5.221, 1.844, 15.787], [2.571, 0.946, 15.791], [-0.015, -0.012, 15.719], [5.214, 4.632, 15.809], [2.567, 3.725, 15.768], [-0.009, 2.785, 15.705], [5.18, 7.424, 15.788], [2.619, 6.503, 15.738], [0.019, 5.575, 15.718], [5.199, 10.204, 15.75], [2.595, 9.299, 15.783], [0.0, 8.346, 15.732], [5.226, 12.983, 15.808], [2.559, 12.084, 15.792], [-0.021, 11.132, 15.712], [5.199, 15.77, 15.801], [2.596, 14.854, 15.737], [0.009, 13.927, 15.709], [5.183, 18.561, 15.75], [2.621, 17.646, 15.772], [0.017, 16.702, 15.736], [6.497, 0.928, 13.625], [3.898, 0.0, 13.625], [1.3, 18.564, 13.625], [6.497, 3.713, 13.625], [3.898, 2.785, 13.625], [1.3, 1.856, 13.625], [6.497, 6.497, 13.625], [3.898, 5.569, 13.625], [1.3, 4.641, 13.625], [6.497, 9.282, 13.625], [3.898, 8.354, 13.625], [1.3, 7.426, 13.625], [6.497, 12.067, 13.625], [3.898, 11.138, 13.625], [1.3, 10.21, 13.625], [6.497, 14.851, 13.625], [3.898, 13.923, 13.625], [1.3, 12.995, 13.625], [6.497, 17.636, 13.625], [3.898, 16.708, 13.625], [1.3, 15.78, 13.625], [0.0, 0.0, 11.405], [5.198, 18.564, 11.405], [2.599, 17.636, 11.405], [0.0, 2.785, 11.405], [5.198, 1.856, 11.405], [2.599, 0.928, 11.405], [0.0, 5.569, 11.405], [5.198, 4.641, 11.405], [2.599, 3.713, 11.405], [0.0, 8.354, 11.405], [5.198, 7.426, 11.405], [2.599, 6.497, 11.405], [0.0, 11.138, 11.405], [5.198, 10.21, 11.405], [2.599, 9.282, 11.405], [0.0, 13.923, 11.405], [5.198, 12.995, 11.405], [2.599, 12.067, 11.405], [0.0, 16.708, 11.405], [5.198, 15.78, 11.405], [2.599, 14.851, 11.405], [1.3, 18.564, 9.182], [6.497, 17.636, 9.182], [3.898, 16.708, 9.182], [1.3, 1.856, 9.182], [6.497, 0.928, 9.182], [3.898, 19.492, 9.182], [1.3, 4.641, 9.182], [6.497, 3.713, 9.182], [3.898, 2.785, 9.182], [1.3, 7.426, 9.182], [6.497, 6.497, 9.182], [3.898, 5.569, 9.182], [1.3, 10.21, 9.182], [6.497, 9.282, 9.182], [3.898, 8.354, 9.182], [1.3, 12.995, 9.182], [6.497, 12.067, 9.182], [3.898, 11.138, 9.182], [1.3, 15.78, 9.182], [6.497, 14.851, 9.182], [3.898, 13.923, 9.182], [2.599, 17.636, 7.056], [0.0, 16.708, 7.056], [5.198, 15.78, 7.056], [2.599, 0.928, 7.056], [0.0, 0.0, 7.056], [5.198, 18.564, 7.056], [2.599, 3.713, 7.056], [0.0, 2.785, 7.056], [5.198, 1.856, 7.056], [2.599, 6.497, 7.056], [0.0, 5.569, 7.056], [5.198, 4.641, 7.056], [2.599, 9.282, 7.056], [0.0, 8.354, 7.056], [5.198, 7.426, 7.056], [2.599, 12.067, 7.056], [0.0, 11.138, 7.056], [5.198, 10.21, 7.056], [2.599, 14.851, 7.056], [0.0, 13.923, 7.056], [5.198, 12.995, 7.056]]}}], "notes_on_the_results": {"notes": ["in the slab's own method the sheet's conduction edge lies at −0.47 eV from the Fermi level, so with 0.1 eV of smearing electrons enter that band and hold the Fermi level there; the electron barrier uses HSE06's edge with its spin–orbit shift, which lies at −0.18 eV from that one", "a negative electron barrier means that there is none, and its size is overstated, by up to 0.18 eV, since in the slab's own method, which has no spin–orbit coupling, that band begins to fill so much later", "some of the sheet's atoms lie about a bond's length from the contact's, so mixed states may lie in its gap"]}, "run_times": ["starting structure from the learned potential PET-MAD, 2 runs (144 to 165 atoms): 63 to 75 s each on 16 vCPUs (Intel Xeon).", "r²SCAN+rVV10 relaxation in our DFT code, 2 runs (144 to 165 atoms): 1,271 to 3,401 s each on 60 vCPUs (AMD EPYC, Intel Xeon).", "r²SCAN+rVV10 single point in our DFT code, 2 runs (144 to 165 atoms): 292 to 354 s each on 60 vCPUs (AMD EPYC).", "r²SCAN+rVV10 single points on the whole and its two parts in our DFT code, 2 runs (144 to 165 atoms): 298 to 891 s each on 60 vCPUs (AMD EPYC, Intel Xeon).", "HSE06 run on the free sheet of BiOBr for its spin–orbit shifts, without the coupling, started from r²SCAN, in our DFT code (6 atoms): 557 s on 16 vCPUs (Intel Xeon).", "HSE06 run on the free sheet of BiOBr for its spin–orbit shifts, with the coupling, started from r²SCAN, in our DFT code (6 atoms): 3,389 s on 16 vCPUs (Intel Xeon)."]}